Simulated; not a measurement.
{"formula": "Cs4SnGe3Cl12", "space_group": "Im-3m", "property": "electric field gradients and quadrupole couplings", "method": {"name": "r²SCAN+rVV10", "program": "dft", "known_error": "In our tests on 74 crystals, 83 quadrupole couplings of various elements lay typically 10% from the measured ones, and within 25% four times in five, though small ones can be far off."}, "notes": ["The gradients are for atoms at rest. Vzz is the tensor's principal value of largest size. A coupling is the size of eQVzz/h, for the isotope's tabulated quadrupole moment Q (Stone, IAEA, INDC(NDS)-0833, 2021). A site's number counts its element's sites in the structure's order.", "Spin–orbit coupling is left out, which can move the gradients at and beside Sn. In our tests it moved some heavy elements' by next to nothing, and Bi's in Bi₂Se₃ by over half.", "The remaining notes are on the crystal's structure and ground state.", "With spin–orbit coupling a gap in r²SCAN+rVV10 is usually too narrow, so it needn't be nearer the real one than the gap without."], "caution": "The crystal's structure or ground state is in some doubt; see the notes after the results.", "values": {"sites": {"Cs": {"Vzz_1e21_V_per_m2": 1.24, "asymmetry": 0.0, "isotope": "133Cs", "quadrupole_coupling_size_MHz": 0.103, "highest_NQR_line_MHz": 0.022}, "Sn": {"Vzz_1e21_V_per_m2": 0.0}, "Ge": {"Vzz_1e21_V_per_m2": -2.21, "asymmetry": 0.0, "isotope": "73Ge", "quadrupole_coupling_size_MHz": 10.5, "highest_NQR_line_MHz": 1.75}, "Cl1": {"Vzz_1e21_V_per_m2": 13.0, "asymmetry": 0.0, "Vzz_axis": "along ⟨100⟩ (towards a neighbouring Ge)", "isotope": "35Cl", "quadrupole_coupling_size_MHz": 25.7, "highest_NQR_line_MHz": 12.9}, "Cl2": {"Vzz_1e21_V_per_m2": 11.5, "asymmetry": 0.0, "Vzz_axis": "along ⟨100⟩ (along its bonds to Ge and Sn)", "isotope": "35Cl", "quadrupole_coupling_size_MHz": 22.7, "highest_NQR_line_MHz": 11.4}}}, "structure": {"cell": {"a": 10.613}, "sites": [["Cs", "8c", 0.25, 0.25, 0.25], ["Sn", "2a", 0, 0, 0], ["Ge", "6b", 0, 0.5, 0.5], ["Cl", "12d", 0.25, 0, 0.5], ["Cl", "12e", 0.2571, 0, 0]], "relaxed_in": "r²SCAN+rVV10", "starting_structure": "a calculated one from the Alexandria database"}, "ground_state": {"method": "r²SCAN+rVV10", "program": "dft", "energy_above_hull_meV_per_atom": 41, "magnetic_order": "none"}, "notes_on_the_results": {"notes": ["By Löwdin's projections, Cl1's p orbital along the axis of Vzz holds 1.63 electrons, and the two across it 1.88 each on average; Cl2's p orbital along the axis of Vzz holds 1.64 electrons, and the two across it 1.88 each on average. These counts move charge from anions to cations, so they compare only between sites with like neighbours, and to about 0.03 electron. In our tests such counts followed large changes of a gradient, but not always those of about 10%.", "The remaining notes are on the crystal's structure and ground state.", "At its size, the gap in r²SCAN+rVV10 is typically 20 to 40% too narrow, by our tests, and can be under half the real one."]}, "run_times": {"this_property": ["r²SCAN+rVV10 single point with electric field gradients (20 atoms, 4×4×4 k-mesh): 41 s on 4 vCPUs (Intel Xeon).", "r²SCAN+rVV10 single point (20 atoms, 4×4×4 k-mesh): 39 s on 4 vCPUs (Intel Xeon).", "Together these used 5.3 vCPU-minutes."]}}